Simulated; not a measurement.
{"formula": "Pd3Cu5Au3", "space_group": "Cm", "property": "electric field gradients and quadrupole couplings", "method": {"name": "r²SCAN", "program": "our DFT code", "known_error": "These runs use's own PAW data, which differ from the ground state's."}, "notes": ["The gradients are for atoms at rest. Vzz is the tensor's principal value of largest size. A coupling is the size of eQVzz/h, for the isotope's tabulated quadrupole moment Q (Stone, IAEA, INDC(NDS)-0833, 2021). A site's number counts its element's sites in the structure's order.", "Spin–orbit coupling is left out, which can move the gradients at and beside Au. In our tests it moved some heavy elements' by next to nothing, and Bi's in Bi₂Se₃ by over half."], "caution": "Some of these results are doubtful; see the notes after them.", "values": {"sites": {"Pd1": {"Vzz_1e21_V_per_m2": -1.92, "asymmetry": 0.29, "isotope": "105Pd", "quadrupole_coupling_size_MHz": 30.7, "highest_NQR_line_MHz": 9.06}, "Pd2": {"Vzz_1e21_V_per_m2": 1.13, "asymmetry": 0.68, "isotope": "105Pd", "quadrupole_coupling_size_MHz": 18.0, "highest_NQR_line_MHz": 5.02}, "Pd3": {"Vzz_1e21_V_per_m2": 2.85, "asymmetry": 0.18, "isotope": "105Pd", "quadrupole_coupling_size_MHz": 45.5, "highest_NQR_line_MHz": 13.6}, "Cu1": {"Vzz_1e21_V_per_m2": 1.63, "asymmetry": 0.76, "isotope": "63Cu", "quadrupole_coupling_size_MHz": 8.65, "highest_NQR_line_MHz": 4.72}, "Cu2": {"Vzz_1e21_V_per_m2": 0.78, "asymmetry": 0.57, "isotope": "63Cu", "quadrupole_coupling_size_MHz": 4.14, "highest_NQR_line_MHz": 2.18}, "Cu3": {"Vzz_1e21_V_per_m2": 0.52, "asymmetry": 0.82, "isotope": "63Cu", "quadrupole_coupling_size_MHz": 2.78, "highest_NQR_line_MHz": 1.54}, "Cu4": {"Vzz_1e21_V_per_m2": 1.57, "asymmetry": 0.04, "isotope": "63Cu", "quadrupole_coupling_size_MHz": 8.37, "highest_NQR_line_MHz": 4.19}, "Cu5": {"Vzz_1e21_V_per_m2": -0.65, "asymmetry": 0.66, "isotope": "63Cu", "quadrupole_coupling_size_MHz": 3.45, "highest_NQR_line_MHz": 1.85}, "Au1": {"Vzz_1e21_V_per_m2": -7.03, "asymmetry": 0.68, "Vzz_axis": "at 46° to its shortest bond (to Pd)", "isotope": "197Au", "quadrupole_coupling_size_MHz": 93.0, "highest_NQR_line_MHz": 50.0}, "Au2": {"Vzz_1e21_V_per_m2": -4.09, "asymmetry": 0.39, "Vzz_axis": "at 57° to its shortest bond (to Cu)", "isotope": "197Au", "quadrupole_coupling_size_MHz": 54.1, "highest_NQR_line_MHz": 27.7}, "Au3": {"Vzz_1e21_V_per_m2": -7.27, "asymmetry": 0.68, "Vzz_axis": "at 42° to its shortest bond (to Cu)", "isotope": "197Au", "quadrupole_coupling_size_MHz": 96.2, "highest_NQR_line_MHz": 51.7}}}, "structure": {"cell": {"a": 13.879, "b": 3.81, "c": 6.127, "beta": 105.93}, "sites": [["Pd", "2a", 0, 0, 0], ["Pd", "2a", 0.2669, 0, 0.3464], ["Pd", "2a", 0.5515, 0, 0.7338], ["Cu", "2a", 0.1796, 0, 0.8983], ["Cu", "2a", 0.3605, 0, 0.807], ["Cu", "2a", 0.4516, 0, 0.2592], ["Cu", "2a", 0.6333, 0, 0.1728], ["Cu", "2a", 0.726, 0, 0.622], ["Au", "2a", 0.0915, 0, 0.4488], ["Au", "2a", 0.8106, 0, 0.0588], ["Au", "2a", 0.9052, 0, 0.5422]], "relaxed_in": "r²SCAN", "starting_structure": "a calculated one from the Alexandria database"}, "ground_state": {"method": "r²SCAN", "program": "our DFT code", "energy_above_hull_meV_per_atom": 38, "magnetic_order": "none"}, "notes_on_the_results": {"notes": ["By Löwdin's projections in our DFT code, Au1's d orbitals hold 9.74 electrons, and dxy + dx²−y² − (dxz + dyz)/2 − dz² is +0.01, with z along the axis of Vzz; Au2's d orbitals hold 9.75 electrons, and dxy + dx²−y² − (dxz + dyz)/2 − dz² is 0.00, with z along the axis of Vzz; Au3's d orbitals hold 9.74 electrons, and dxy + dx²−y² − (dxz + dyz)/2 − dz² is 0.00, with z along the axis of Vzz. These counts move charge from anions to cations, so they compare only between sites with like neighbours, and to about 0.03 electron. A positive imbalance makes Vzz more positive, but uneven p orbitals, which aren't counted, often outweigh it.", "The gradient at Pd1, Pd2 and Pd3 is what is left of large parts that cancel. In our repeats of gradients over 0.3 × 10²¹ V/m² that passed our other checks, our DFT code's and VASP's sizes differed by over a quarter at 3 of 36 sites of Pd.", "The gradient at Au1, Au2 and Au3 is less sure than the known error says. Those of linear gold(I) were 11 to 38% too small, and those of square-planar gold(III) up to 1.9 mm/s off, most of all where the measured one is near zero.", "At Pd1, Pd2, Pd3, Cu1, Cu2, Cu3, Cu4 and Cu5, a coarser mesh of k-points may change the gradient by up to a quarter, or by 0.04 × 10²¹ V/m² where it is small.", "Where the asymmetry is near 1, Vzz's sign and axis say little."]}, "run_times": {"this_property": ["Our DFT code, r²SCAN single point with electric field gradients (11 atoms, 1,280 k-points): 70 s on 16 vCPUs (Intel Xeon).", "Our DFT code, r²SCAN single point with electric field gradients on a coarser k-mesh as a check (11 atoms, 600 k-points): 52 s on 4 vCPUs (Intel Xeon).", "Our DFT code, r²SCAN single point (11 atoms, 600 k-points): 50 s on 16 vCPUs (AMD EPYC).", "Together these used 35 vCPU-minutes."]}}